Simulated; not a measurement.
{"formula": "C24H32N8O6S2", "space_group": "P-1", "property": "spin–orbit splittings at the band edges", "method": {"name": "r²SCAN with spin–orbit coupling", "program": "dft", "known_error": "In our tests on 11 semiconductors with no atom heavier than tellurium, r²SCAN's split-off energies were typically 5% under the measured ones (in Carrier and Wei, arXiv:cond-mat/0403409), while its gaps are usually too narrow, and its spin splittings have had only one test against measurement (Sakano et al., arXiv:1205.3005)."}, "notes": ["The bands, and so the gap, were made self-consistent with spin–orbit coupling, with no atom moved.", "The crystal has an inversion, which with time reversal keeps every level twofold, so no band's spins are split.", "Coordinates of k are in the reciprocal axes of the conventional cell.", "The remaining notes are on the crystal's structure and ground state.", "In a crystal of molecules, the gap in r²SCAN+rVV10 was typically 35 to 45% narrower than by G₀W₀ in our tests."], "values": {"r²SCAN_gap_without_the_coupling_eV": 3.62, "r²SCAN_gap_with_the_coupling_eV": 3.62, "valence_top_at": "zone-boundary point k = (0, 0, 0.5)", "conduction_bottom_at": "zone-boundary point k = (0, 0, 0.5)", "valence_spin_splitting_meV": 0, "valence_spin_splitting_coefficient_α_eV_Å": 0, "conduction_spin_splitting_meV": 0, "conduction_spin_splitting_coefficient_α_eV_Å": 0}, "structure": {"cell": {"a": 7.979, "b": 7.923, "c": 11.78, "alpha": 109.43, "beta": 93.87, "gamma": 102.34}, "sites": [["C", "2i", -0.0059, 0.0088, 0.1832], ["C", "2i", 0.0128, 0.1485, 0.6377], ["C", "2i", 0.1341, 0.8748, 0.3078], ["C", "2i", 0.1381, 0.9533, 0.2177], ["C", "2i", 0.1528, 0.014, 0.7622], ["C", "2i", 0.1597, 0.0934, 0.6711], ["C", "2i", 0.1623, 0.4257, 0.3994], ["C", "2i", 0.293, 0.5605, 0.5019], ["C", "2i", 0.3313, 0.418, 0.0227], ["C", "2i", 0.3482, 0.566, 0.6148], ["C", "2i", 0.351, 0.5005, 0.9238], ["C", "2i", 0.4765, 0.7371, 0.668], ["H", "2i", -0.0045, 0.0685, 0.1127], ["H", "2i", 0.0146, 0.208, 0.567], ["H", "2i", 0.0517, 0.481, 0.3845], ["H", "2i", 0.1143, 0.2986, 0.4166], ["H", "2i", 0.2191, 0.3904, 0.3154], ["H", "2i", 0.2182, 0.3005, -0.0044], ["H", "2i", 0.2465, 0.8338, 0.3356], ["H", "2i", 0.2647, 0.9724, 0.7904], ["H", "2i", 0.2432, 0.5609, 0.9125], ["H", "2i", 0.3005, 0.1425, 0.5407], ["H", "2i", 0.3073, 0.4628, 0.6548], ["H", "2i", 0.3204, 0.5215, 0.1085], ["H", "2i", 0.3573, 0.3958, 0.8372], ["H", "2i", 0.399, 0.0584, 0.634], ["H", "2i", 0.4713, 0.2929, 0.1147], ["H", "2i", 0.4961, 0.2455, 0.9653], ["O", "2i", 0.2747, 0.9712, 0.0264], ["O", "2i", 0.3789, 0.7135, 0.4846], ["O", "2i", 0.4219, 0.8608, 0.1686], ["N", "2i", 0.3074, 0.1248, 0.6218], ["N", "2i", 0.4358, 0.2004, 0.2163], ["N", "2i", 0.4861, 0.3505, 0.0435], ["N", "2i", 0.4984, 0.827, 0.5908], ["S", "2i", 0.326, 0.9914, 0.1519]], "relaxed_in": "r²SCAN+rVV10", "starting_structure": "a measured one from the Crystallography Open Database"}, "ground_state": {"method": "r²SCAN+rVV10", "program": "dft", "energy_above_hull_meV_per_atom": 246, "magnetic_order": "none"}, "notes_on_the_results": {"notes": ["Without the coupling, neither edge is a threefold level that lies clear of the other bands, so no split-off energy is given."]}, "run_times": {"this_property": ["r²SCAN single point, 2 runs (72 atoms): 8 s (18 k-points) and 37 s (75 k-points) on 16 vCPUs.", "r²SCAN single point with band energies, 2 runs (72 atoms, 18 k-points): 21 s (bands at 39 k-points) and 45 s (bands at 96 k-points) on 16 vCPUs (AMD EPYC).", "r²SCAN+SOC single point with band energies (72 atoms, 18 k-points, with a search for the band edges over many further k-points): 29 s on 16 vCPUs (AMD EPYC).", "Together these used 37 vCPU-minutes."]}}